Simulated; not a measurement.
{"formula": "C14H8Fe2N2O8Se2", "space_group": "P2_1", "property": "orbital make-up of the electronic states", "method": {"name": "r²SCAN+rVV10, with Löwdin's projections of the states", "program": "our DFT code", "known_error": "In our tests on 61 crystals, our DFT code and VASP agreed within 0.05 eV on a centre and 1 point on a share nine times in ten, but another choice of orbitals often changes a share by 10 to 60% of itself, and typically moves a centre by 0.1 eV, or by 0.3 for an early metal's d and 0.7 for a metal's p."}, "notes": ["Our DFT code projects the states on free atoms' orbitals, made orthogonal by Löwdin's method, and our own script averages over energy, so counts and shares are approximate.", "A shell's centre is the mean energy of the middle 80% of its filled states, over all its element's atoms, and its marks are the means around their 10% and 90% points. Its count includes its share of the bonds, so a formally empty shell has one too.", "Energies are from the valence-band top, and states are counted down to −12 eV. A shell may have gaps between its marks, so its centre is a mean and needn't be a level. Weight in a distant band can pull a mark far out, and the centre too.", "The shares of the highest filled and the lowest empty state are means over any states that are degenerate with them. Those within 0.3 eV can differ, since a flatter band nearby can outweigh that state.", "The rest of the states lies in shells that aren't named, such as most elements' outer s, or in no orbital, as between the atoms. Most metals' empty p shells aren't projected on, so their neighbours' counts and shares take in part of that weight.", "These states are calculated without spin–orbit coupling, which would split Se 4p."], "caution": "Some of these results are doubtful; see the notes after them.", "structure": {"cell": {"a": 7.444, "b": 10.289, "c": 11.78, "beta": 104.1}, "sites": [["N", "2a", -0.0034, -0.0016, 0.1406], ["N", "2a", 0.3916, 0.192, 0.8815], ["H", "2a", 0.0147, 0.123, 0.0035], ["H", "2a", 0.0998, 0.3779, 0.7438], ["H", "2a", 0.0809, 0.7633, 0.2375], ["H", "2a", 0.1877, 0.638, 0.9424], ["H", "2a", 0.2519, 0.5038, 0.8097], ["H", "2a", 0.2659, 0.0627, 0.0346], ["H", "2a", 0.3466, 0.6314, 0.2262], ["H", "2a", 0.4713, 0.4264, 0.9769], ["Fe", "2a", 0.1001, 0.8028, 0.6786], ["Fe", "2a", 0.2293, 0.2175, 0.3698], ["C", "2a", 0.0392, 0.619, 0.9188], ["C", "2a", 0.0477, 0.9698, 0.6812], ["C", "2a", 0.1074, 0.4773, 0.7747], ["C", "2a", 0.1507, 0.9248, 0.1375], ["C", "2a", 0.1728, 0.8129, 0.5475], ["C", "2a", 0.1776, 0.8017, 0.1915], ["C", "2a", 0.2652, 0.2301, 0.5226], ["C", "2a", 0.2809, 0.9691, 0.0772], ["C", "2a", 0.3195, 0.7877, 0.775], ["C", "2a", 0.3266, 0.7259, 0.1849], ["C", "2a", 0.3564, 0.3613, 0.3686], ["C", "2a", 0.3988, 0.1009, 0.359], ["C", "2a", 0.4313, 0.8935, 0.0716], ["C", "2a", 0.454, 0.772, 0.1253], ["O", "2a", 0.0055, 0.077, 0.681], ["O", "2a", 0.2273, 0.8162, 0.4643], ["O", "2a", 0.2883, 0.2436, 0.6218], ["O", "2a", 0.2636, 0.2409, 0.9175], ["O", "2a", 0.3925, 0.077, 0.8519], ["O", "2a", 0.4369, 0.4566, 0.3693], ["O", "2a", 0.4608, 0.7708, 0.8391], ["O", "2a", 0.4872, 0.5268, 0.644], ["Se", "2a", 0.0296, 0.583, 0.627], ["Se", "2a", 0.0706, 0.277, 0.1748]], "relaxed_in": "r²SCAN+rVV10", "starting_structure": "a measured one from the Crystallography Open Database"}, "values": {"filled_shells": {"N 2p": {"electrons_per_atom": 2.4, "centre_eV": -6.71, "lower_mark_eV": -9.1, "upper_mark_eV": -1.0}, "H 1s": {"electrons_per_atom": 0.7, "centre_eV": -6.42, "lower_mark_eV": -10.4, "upper_mark_eV": -3.5}, "Fe 3d": {"electrons_per_atom": 6.9, "centre_eV": -2.13, "lower_mark_eV": -6.2, "upper_mark_eV": -0.7}, "C 2p": {"electrons_per_atom": 2.5, "centre_eV": -5.74, "lower_mark_eV": -9.2, "upper_mark_eV": -1.9}, "O 2p": {"electrons_per_atom": 4.4, "centre_eV": -5.94, "lower_mark_eV": -9.1, "upper_mark_eV": -1.9}, "Se 4p": {"electrons_per_atom": 4.1, "centre_eV": -2.65, "lower_mark_eV": -5.9, "upper_mark_eV": -0.8}}, "shares_within_0.3_eV_of_the_valence_band_top_percent": {"C 2p": 29, "N 2p": 24, "Fe 3d": 19, "Se 4p": 13, "O 2p": 7, "H 1s": 2, "the rest": 6}, "shares_within_0.3_eV_of_the_conduction_band_bottom_percent": {"O 2p": 26, "Fe 3d": 20, "C 2p": 20, "N 2p": 17, "Se 4p": 8, "H 1s": 1, "the rest": 8}, "shares_of_the_highest_filled_state_percent": {"C 2p": 27, "N 2p": 23, "Fe 3d": 21, "Se 4p": 14, "O 2p": 6, "H 1s": 2, "the rest": 7}, "shares_of_the_lowest_empty_state_percent": {"O 2p": 35, "N 2p": 26, "C 2p": 25, "Se 4p": 5, "Fe 3d": 3, "the rest": 4}}, "ground_state": {"method": "r²SCAN+rVV10", "program": "our DFT code", "energy_above_hull_meV_per_atom": 366, "magnetic_order": "none"}, "notes_on_the_results": {"notes": ["What a shell has below the lowest energy that is counted, as in the 2s bands of N, O and F, is left out, so its count can be short. That limit may run through a band here, so the marks and centres of H 1s may depend on it.", "The remaining notes are on the crystal's structure and ground state.", "Its volume ends 7% smaller than in the measured structure from which it began. The calculation leaves out thermal and zero-point expansion.", "In our tests on crystals of molecules, so narrow a gap in r²SCAN+rVV10 was typically 40 to 50% narrower than HSE06's."]}, "run_times": {"this_property": ["Our DFT code, r²SCAN+rVV10 single point with density of states (72 atoms, 36 k-points, 240-point k-mesh for the density of states): 10 min on 16 vCPUs (Intel Xeon)."]}}